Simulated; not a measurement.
{"formula": "GdIr2", "space_group": "Fd-3m", "property": "relaxed structure and ground state", "method": {"name": "revPBE", "program": "dft", "in_general": "The crystal is relaxed with density functional theory in a plane-wave PAW code, using revPBE, a GGA functional, with spin. DFT starts from a learned potential's guess (PET-MAD or PET-OMat) where that lies near the starting structure, and from the starting structure too where the guess goes far. A few collinear magnetic orders are tried wherever a moment survives, and the relaxation keeps the starting symmetry unless such an order lowers it. All this is at 0 K, for perfectly ordered crystals, without zero-point energy, spin–orbit coupling, a Hubbard U or long-range dispersion forces."}, "structure": {"origin_choice": 2, "cell": {"a": 7.64}, "sites": [["Gd", "8a", 0.125, 0.125, 0.125], ["Ir", "16d", 0.5, 0.5, 0.5]], "relaxed_in": "revPBE", "starting_structure": "a measured one from the Crystallography Open Database", "before_relaxation": {"space_group": "Fd-3m", "origin_choice": 2, "cell": {"a": 7.55}, "sites": [["Gd", "8a", 0.125, 0.125, 0.125], ["Ir", "16d", 0.5, 0.5, 0.5]]}}, "values": {"volume_Å3_per_atom": 18.58, "density_g_per_cm3": 16.14, "formation_energy_eV_per_atom": -0.77, "band_gap_eV": 0.0, "magnetic_order": "ferromagnetic", "net_spin_moment_μB_per_formula_unit": 7.01, "largest_atomic_spin_moment_μB": 6.99}, "measured": ["Measured at an unlisted temperature: a = 7.550 Å (Compton and Matthias, Acta Crystallographica 12, 651, 1959; COD 2310173). The relaxed volume is 3.6% larger."], "notes_on_the_results": {"notes": ["Relaxed GdIr₂: space group Fd-3m, 6 atoms in the primitive cell, 18.58 Å³ per atom, 16.14 g/cm³", "Neighbours: Gd has 12 Ir at 3.17 Å and 4 Gd at 3.31 Å. Ir has 6 Ir at 2.70 Å and 6 Gd at 3.17 Å [icosahedron].", "Formation energy: −0.770 eV per atom, from ferromagnetic hcp Gd (space group P6_3/mmc) and fcc Ir (space group Fm-3m).", "Magnetism: ferromagnetic, with a net moment of 7.01 μB per formula unit (μ₀M = 1.466 T). The moments within atomic spheres, whose radii are about 0.4 of each atom's shortest bond and so grow with it, are Gd 6.99, Ir −0.05 μB.", "This is the lowest state found from five collinear starts. On the structure relaxed from parallel spins, rougher runs with fewer k-points give the states these energies in meV per Gd, by the share of Gd–Gd pairs that are opposed: parallel, 0; 3/4 at 3.31 Å, +5.7; 1/4 at 3.31 Å, +7.3; half at 3.31 Å, +8.1; all at 3.31 Å, +9.0. With the full k-points, and relaxed only where that promised a gain, the best other state lies 6.5 meV per Gd higher.", "Band gap (revPBE): none, so it is a metal. The density of states at the Fermi level, averaged over about 0.1 eV, is 0.51 per eV per atom. Its spin polarisation is 11%, in favour of the majority spin."]}, "run_times": {"this_calculation": ["revPBE single point, 10 runs (spin-polarised): from 8 s (6 atoms, 5×5×5 k-mesh) to 40 s (12 atoms, 216 k-points, light settings) on 4 vCPUs (AMD EPYC), summing to 2.8 min.", "revPBE single point (12 atoms, 512 k-points, spin-polarised): 12 s on 16 vCPUs (Intel Xeon).", "revPBE relaxation (6 atoms, 7×7×7 k-mesh, spin-polarised, 4 steps): 12 s on 4 vCPUs (AMD EPYC).", "revPBE single point with band energies (6 atoms, 1,024 k-points, bands at 72 k-points, spin-polarised): 21 s on 4 vCPUs (Intel Xeon).", "Together these used 16 vCPU-minutes."]}}